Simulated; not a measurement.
{"formula": "SrMg3SiN4", "space_group": "I4_1/a", "property": "point defect", "of": {"defect": "Li on Sr's site"}, "method": {"name": "r²SCAN supercell at one k-point, searched from several starting structures in PBEsol, corrected for its size, and set against HSE06's band edges", "program": "VASP 6.6.1, with our DFT code for the band edges and the permittivity, and pydefect 0.10.1 for the correction", "known_error": "Twenty-four acceptors' levels were 0.26 eV from measured ones on average, and mostly too deep, and localised holes were up to 0.8 eV too deep; formation energies were 0.5 eV off for Schottky and Frenkel pairs, nearly all in halides, and a like calculation of neutral oxygen vacancies was 0.8 eV off."}, "notes": ["Charges from +1 to −1 were calculated, in a supercell of 72 atoms whose images lie 10.6 Å apart. There, at one mean-value k-point, away from Γ, VASP relaxed eight defect structures with PBEsol, and then, with r²SCAN, the best at each charge that the defect held. A relaxation stops, often at its first step in the second functional, once it is predicted to gain under 4 meV more in the first or 8 meV in the second, and that gain is counted. One that runs out of steps may have up to 50 meV left. The size correction (after Kumagai and Oba) uses a static permittivity of 16.7 to 17.1 by axis.", "The remaining notes are on the crystal's structure and ground state.", "The gap in r²SCAN is typically 20 to 30% too narrow, by our tests."], "caution": "Some of these results are doubtful; see the notes after them.", "values": {"host_band_gap_eV": 3.76, "stable_charges": [0, -1], "further_charges_may_be_stable": true, "transition_levels": [{"charges": "0/-1", "above_valence_band_eV": 0.61, "below_conduction_band_eV": 3.15, "kind": "hole localised at the defect"}], "formation_energy_with_fermi_level_at_valence_band_top_eV": {"0": 2.04, "-1": 2.65}, "formation_energy_with_fermi_level_in_mid_gap_eV": 0.76, "growth_for_these_energies": {"favours_the_defect": "most", "chemical_potentials_from_elements_at_0_K_eV": {"Li": -0.48, "Sr": -1.4}, "in_equilibrium_with": ["N₂ gas at 1000 K and 1 bar", "solid Mg₃N₂ from the Materials Project", "solid MgSiN₂ from the Materials Project", "solid Li₅SiN₃ from our own calculations"]}, "unpaired_electrons": {"0": 1, "-1": 0}}, "structure": {"origin_choice": 2, "cell": {"a": 11.519, "c": 13.543}, "sites": [["Sr", "16f", 0.2393, 0.0113, 0.3248], ["Mg", "16f", 0.0032, 0.3898, 0.8204], ["Mg", "16f", 0.0213, 0.4104, 0.5604], ["Mg", "16f", 0.0264, 0.4044, 0.0621], ["Si", "16f", 0.0358, 0.427, 0.3064], ["N", "16f", 0.0436, 0.096, 0.4171], ["N", "16f", 0.0531, 0.0767, 0.2001], ["N", "16f", 0.0804, 0.0749, 0.6856], ["N", "16f", 0.0934, 0.086, 0.9485]], "relaxed_in": "r²SCAN", "starting_structure": "a measured one from the Crystallography Open Database"}, "ground_state": {"method": "r²SCAN", "program": "our DFT code", "energy_above_hull_meV_per_atom": 0, "magnetic_order": "none"}, "notes_on_the_results": {"notes": ["Aligned by the mean electrostatic potential, HSE06's valence-band top lies 0.59 eV below r²SCAN's, and its conduction-band bottom level with r²SCAN's, whose gap is 3.17 eV with the supercell's settings. Unless it is said below, a deep level stays put while those edges move, so its depth changes by that edge's shift.", "At the level (0/−1) the hole is localised on and around one N (one with 3 Mg, 1 Si and 1 Sr neighbours). Its energy is taken from the orbital that it empties, in the distorted cell with that orbital filled, since r²SCAN would spread it out, and moves with the valence-band top from r²SCAN to HSE06. In our tests holes that spread this far over their neighbours came out 0.2 to 0.3 eV too deep in a cell of the usual size. It isn't known whether the defect can turn positive, since no starting structure put a second hole into the first one's distortion.", "At a charge of −1, it has 7 N at 2.63 to 3.18 Å, 4 Mg at 3.03 to 3.17 Å, 1 Sr at 3.17 Å and 3 Si at 3.18 to 3.29 Å, where Sr had 7 N at 2.64 to 2.97 Å, 4 Mg at 3.17 to 3.27 Å and 3 Si at 3.20 to 3.26 Å. At a charge of 0 the defect has the localised hole. 29% of its orbital is on one N, with 43% in all on two more N nearby. The first N's bond to Si, of 1.75 Å, hardly changes, its 3 bonds to Mg, of 2.05 to 2.17 Å, lengthen by between 0.02 and 0.07 Å, and its bond to Sr, of 2.61 Å, lengthens by 0.04 Å. Farther out, one Li at 2.84 Å moves most, by 0.53 Å outwards.", "The following capture's numbers are only for information, and aren't settled, since the carrier is loosely trapped, and in GaN such a one's emission came out 0.8 eV too low. At a charge of 0 the defect can capture an electron from the conduction-band bottom, which frees 3.15 eV. The atoms then move, by 1.9 amu^½ Å in mass-weighted distance, and give 0.47 eV to phonons, so the emission peaks at 2.69 eV. Of that relaxation, 0.29 eV is the correction for the cell's size, mostly for the ions' polarisation beyond it. The motion and its forces are only those within the cell. By the forces that set off that motion, the phonons' mean energy is 78 meV, and so the Huang–Rhys factor is 6.0. That makes the band 0.45 eV wide at half its height in the cold, and 0.47 eV at 300 K. The two states' parabolas cross 3.9 eV up, which is the classical barrier to capture without light. Any error in HSE06's gap passes into these energies.", "By this method a hole also traps itself in the perfect crystal, by perhaps 0.16 eV, so no more than the rest of its depth binds it to the defect.", "N₂ is taken as no richer than at 1000 K and 1 bar, and all else is at 0 K. With the Fermi level less than 1.12 eV below the conduction-band bottom its energy is below zero, so it would form until it had pushed the Fermi level back.", "Only the nearest neighbours are listed, so longer bonds may be left out. HSE06 often makes so wide a gap too narrow, by a few tenths of an eV or, in the widest, by over 2 eV, so levels may lie further from one edge or both than is given, and one just inside the true gap may be missed. The edges' error also passes into the formation energies of charged states, and of those with a shallow or localised carrier."]}, "run_times": {"this_property": ["Our DFT code, r²SCAN single point (72 atoms, 16 k-points): 28 s on 4 vCPUs (Intel Xeon 6975P-C).", "Our DFT code, HSE06 single point with band energies (72 atoms, 2×2×2 k-mesh, bands at 2 k-points): 3.5 min on 32 vCPUs (AMD EPYC).", "Our DFT code, r²SCAN single point with band energies (72 atoms, 3×3×3 k-mesh, bands at 4 k-points): 13 s on 16 vCPUs (AMD EPYC).", "Our DFT code, r²SCAN DFPT Γ-point phonons, permittivity and Born charges with their ground state (72 atoms, 16 k-points, further k-points of its own for the field's response): 5.7 min on 16 vCPUs (AMD EPYC).", "pydefect, finite-size charge corrections, 15 runs: 2 to 4 s each on 4 vCPUs (AMD EPYC), summing to 38 s.", "Its runs, timed or not, include those on the perfect crystal, and any on an element, but not those behind its hull of competing phases."]}}